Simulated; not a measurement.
{"material": "Hf₂Si on Ga₂AsP(001)", "family": "metallic compounds on III–V and II–VI semiconductors", "design": {"semiconductor": "Ga2AsP", "face": "(001)", "contact": "Hf2Si"}, "name": "Hf₂Si on Ga₂AsP(001)", "semiconductor": "Ga2AsP", "semiconductor_face": "(001)", "contact": "Hf2Si", "contact_structure": "CuAl₂ type", "contact_space_group": "I4/mcm", "spin": "none, so any magnetic order is left out", "terminating_element": null, "segregated_element": null, "method": "Periodic cells of alternating semiconductor and contact, each with two interfaces and its own orientation of the contact, which takes the strain. The learned potential PET-MAD chose each cell's endings and arrangement. Our DFT code then relaxed all but the semiconductor's middle in r²SCAN (PAW, 480 eV). A barrier joins r²SCAN's Fermi level to the bulk's HSE06 band edges through the electrostatic potential in that middle, with spin–orbit coupling in the valence edge. It and the interface energy are means of the cell's two interfaces. The interface energy is against the bulk semiconductor and the strained contact, whose strain energy is the learned potential's, at the chemical potentials given, which are in the middle of any range that is left free, and against the pure element for any added atoms. That with no reservoir has each cell at the potentials that favour it least, of those that the two crystals allow with the difference between the two mixed elements held as given. A relaxation has settled once its forces are under 0.12 eV/Å and the next step promises under 0.03 eV, or once they are under 0.35 eV/Å and two steps have gained under 0.03 eV.", "check_against_measurements": {"summary": "This method failed its comparison with measurements on such contacts. Against 47 published barriers of cleanly laid contacts on III–V crystals, nearly all pure metals and two on an antimony-covered face, it was 0.30 eV off (root mean square), and 0.19 eV too low on average. The difference between two contacts on one crystal was 0.22 eV off, which is worse than the 0.17 eV of predicting none, though the difference between two semiconductors under one metal did beat that. These compounds, the ordered alloys and interface energies are unchecked. So these values are this method's, and aren't known to be a real contact's.", "properties": {}}, "notes": ["arsenic's chemical potential is against its layers as r²SCAN relaxed them, which lie much further apart than in grey arsenic", "every interface is clean and at 0 K; the search lets the outer 3 to 4 Å of each crystal mix, which for a reactive metal can take up most or all of the contact, as that may be only 11 Å thick", "the search is short and can miss the lowest arrangement, and the barriers have no image lowering or band bending", "the k-mesh is shifted to leave out the zone's centre, so states at a band's very edge aren't sampled; a negative barrier means that the Fermi level lies in the band, and its size is rough", "VASP supplied the band edges' small steps from the k-mesh to the true extrema, and the spin–orbit shift", "the two mixed elements' chemical potentials differ as the energies of formation of GaAs and GaP do, or as nearly as the contact allows", "Ga₂AsP is an ordered crystal, which stands for the alloy with equal parts"], "caution": "Some of these results are doubtful; see the notes after them.", "electron_barrier_eV": 1.02, "hole_barrier_eV": 0.79, "hse06_band_gap_eV": 1.81, "interface_energy_J_per_m2": 0.4, "interface_energy_with_no_reservoir_J_per_m2": 1.39, "values_are": "means over the cells", "cells_without_a_result": 0, "barrier_standard_error_eV": 0.15, "barrier_standard_error_is": "from the difference between a cell's two interfaces", "chemical_potentials_against_the_elements_eV": {"Ga": -0.44, "As": -0.44, "P": -0.59, "Hf": -0.59, "Si": -1.18}, "cells": [{"contact_face": "(110)", "contact_strains_percent": [5.5, 1.7], "area_angstrom2": 77.2, "formula": "As25Ga45Hf37P27Si12", "electron_barrier_eV": 1.15, "hole_barrier_eV": 0.66, "interface_energy_J_per_m2": 0.37, "rough_electron_barriers_at_the_semiconductors_upper_and_lower_faces_from_the_field_in_its_middle_eV": [0.86, 1.43], "k_mesh": [6, 2, 1], "largest_force_eV_per_angstrom": 0.077, "relaxation_settled": true, "thickest_mixed_layer_angstrom": 2.1, "contact_atoms": 49, "contact_atoms_over_3.6_angstrom_from_the_semiconductors": 27, "structure_from_the_learned_potential": {"lattice_angstrom": [[3.93, 3.931, 0.0], [-11.791, 7.861, 0.0], [0.283, -3.199, 39.138]], "species": ["Hf", "Hf", "Hf", "Hf", "Hf", "Hf", "Hf", "Hf", "Hf", "P", "P", "Hf", "P", "P", "P", "Hf", "P", "Ga", "Hf", "Ga", "Hf", "Ga", "Ga", "Ga", "As", "As", "As", "As", "As", "Ga", "Ga", "Ga", "Ga", "Ga", "P", "P", "P", "P", "P", "Ga", "Ga", "Ga", "Ga", "Ga", "As", "As", "As", "As", "As", "Ga", "Ga", "Ga", "Ga", "Ga", "P", "P", "P", "P", "P", "Ga", "Ga", "Ga", "Ga", "Ga", "As", "As", "As", "As", "As", "Ga", "Ga", "Ga", "Ga", "Ga", "P", "P", "P", "P", "P", "Ga", "Ga", "Ga", "Ga", "Ga", "As", "As", "As", "As", "As", "Ga", "Ga", "Ga", "Ga", "Ga", "P", "P", "P", "P", "P", "Ga", "Ga", "Ga", "Ga", "Ga", "Hf", "As", "As", "As", "As", "P", "Hf", "Hf", "As", "Hf", "Hf", "Hf", "Hf", "Hf", "Hf", "Hf", "Hf", "Hf", "Si", "Si", "Si", "Si", "Si", "Si", "Hf", "Hf", "Hf", "Hf", "Hf", "Hf", "Hf", "Hf", "Hf", "Hf", "Hf", "Hf", "Si", "Si", "Si", "Si", "Si", "Si"], "cartesian_positions_angstrom": [[-9.873, 7.514, -16.495], [0.602, 4.842, -16.391], [-4.629, 6.197, -16.239], [-8.894, 10.592, -15.16], [-1.592, 6.907, -15.048], [-7.738, 5.462, -15.08], [-2.454, 4.095, -15.022], [-6.866, 8.37, -15.146], [-0.272, 1.778, -14.9], [0.71, 5.838, -13.99], [-5.452, 5.138, -13.752], [-9.738, 7.614, -13.458], [1.591, 2.271, -12.984], [-5.442, 9.026, -13.007], [3.301, 3.912, -12.907], [-3.988, 6.963, -12.919], [-2.012, 5.347, -12.791], [-7.012, 7.07, -12.723], [-4.114, 3.655, -11.996], [-1.622, 2.036, -12.046], [0.078, 4.134, -11.924], [-8.482, 7.774, -10.895], [-11.108, 7.834, -10.825], [-2.751, 7.963, -10.643], [-4.034, 5.761, -10.067], [0.006, 5.869, -9.876], [0.059, 2.155, -9.841], [-7.874, 5.853, -9.529], [-7.865, 9.767, -9.649], [-1.997, 5.84, -8.442], [-1.952, 1.998, -8.389], [-5.812, 5.935, -8.294], [-5.938, 9.719, -8.177], [1.954, 2.047, -8.26], [-9.838, 7.868, -6.964], [-5.892, 3.898, -7.013], [-5.878, 7.805, -6.868], [1.964, 3.997, -6.949], [-1.98, 3.937, -6.993], [-7.861, 7.862, -5.61], [-3.93, 3.931, -5.61], [-3.93, 7.862, -5.61], [0.0, 0.0, -5.61], [0.0, 3.931, -5.61], [-7.861, 9.827, -4.171], [-3.93, 5.896, -4.171], [-7.861, 5.896, -4.171], [0.0, 1.965, -4.171], [0.0, 5.896, -4.171], [-9.826, 9.827, -2.731], [-5.896, 5.896, -2.731], [-5.896, 9.827, -2.731], [-1.965, 1.965, -2.731], [-1.965, 5.896, -2.731], [-9.826, 7.862, -1.39], [-5.896, 3.931, -1.39], [-5.896, 7.862, -1.39], [1.965, 3.931, -1.39], [-1.965, 3.931, -1.39], [-7.861, 7.862, -0.048], [-3.93, 3.931, -0.048], [-3.93, 7.862, -0.048], [0.0, 0.0, -0.048], [0.0, 3.931, -0.048], [-7.861, 9.827, 1.39], [-3.93, 5.896, 1.39], [-7.861, 5.896, 1.39], [0.0, 1.965, 1.39], [0.0, 5.896, 1.39], [-9.826, 9.827, 2.83], [-5.896, 5.896, 2.83], [-5.896, 9.827, 2.83], [-1.965, 1.965, 2.83], [-1.965, 5.896, 2.83], [-9.826, 7.862, 4.172], [-5.896, 3.931, 4.172], [-5.896, 7.862, 4.172], [1.965, 3.931, 4.172], [-1.965, 3.931, 4.172], [-7.861, 7.862, 5.513], [-3.93, 3.931, 5.513], [-3.93, 7.862, 5.513], [0.0, 0.0, 5.513], [0.0, 3.931, 5.513], [-7.88, 9.818, 6.941], [-3.974, 5.881, 6.965], [-7.852, 5.884, 6.955], [0.034, 1.982, 6.95], [0.007, 5.912, 6.986], [-5.911, 9.815, 8.33], [-2.011, 5.908, 8.371], [-1.904, 1.991, 8.392], [-9.816, 9.806, 8.416], [-5.925, 5.849, 8.444], [2.17, 3.95, 9.734], [-9.896, 7.787, 9.708], [-5.945, 7.868, 9.719], [-1.92, 3.983, 9.748], [-2.075, 7.799, 9.824], [0.23, 4.591, 10.752], [-7.94, 7.736, 10.958], [-4.033, 7.768, 11.13], [0.063, 0.128, 11.341], [-4.268, 3.232, 11.406], [-2.054, 4.837, 12.211], [-8.34, 9.435, 12.703], [-4.534, 5.771, 12.66], [-8.012, 5.945, 12.691], [-1.724, 2.284, 12.941], [0.408, 4.005, 13.086], [-5.953, 8.078, 13.44], [0.832, 1.507, 13.589], [-1.246, 6.689, 14.039], [-6.558, 5.12, 14.932], [-8.782, 7.424, 15.021], [-1.227, 3.895, 15.132], [-7.804, 10.374, 15.103], [1.861, 4.817, 15.151], [-3.579, 6.154, 15.124], [-5.712, 8.214, 16.388], [0.922, 1.676, 16.519], [-4.295, 3.01, 16.52], [-2.382, 4.985, 17.336], [2.878, 3.643, 17.376], [-7.648, 6.241, 17.247], [-5.072, 5.581, 17.296], [0.276, 4.329, 17.364], [-10.232, 6.909, 17.343], [-3.066, 7.571, 18.092], [-1.702, 2.364, 18.157], [-8.274, 8.868, 18.126], [-6.102, 6.794, 19.539], [-0.847, 5.496, 19.621], [-11.325, 8.126, 19.629], [-3.906, 4.415, 19.579], [1.339, 3.113, 19.642], [-5.246, 9.639, 19.576], [-3.0, 7.556, 21.063], [-1.738, 2.329, 21.142], [-8.304, 8.892, 21.083], [-4.983, 5.602, 21.822], [0.219, 4.314, 21.886], [-10.288, 6.911, 21.879], [-7.603, 6.259, 21.762], [-2.39, 4.947, 21.883], [2.875, 3.633, 21.919]]}, "structure_relaxed_in_r2scan": {"lattice_angstrom": [[3.93, 3.931, 0.0], [-11.791, 7.861, 0.0], [0.242, -3.189, 39.095]], "species": ["Hf", "Hf", "Hf", "Hf", "Hf", "Hf", "Hf", "Hf", "Hf", "P", "P", "Hf", "P", "P", "P", "Hf", "P", "Ga", "Hf", "Ga", "Hf", "Ga", "Ga", "Ga", "As", "As", "As", "As", "As", "Ga", "Ga", "Ga", "Ga", "Ga", "P", "P", "P", "P", "P", "Ga", "Ga", "Ga", "Ga", "Ga", "As", "As", "As", "As", "As", "Ga", "Ga", "Ga", "Ga", "Ga", "P", "P", "P", "P", "P", "Ga", "Ga", "Ga", "Ga", "Ga", "As", "As", "As", "As", "As", "Ga", "Ga", "Ga", "Ga", "Ga", "P", "P", "P", "P", "P", "Ga", "Ga", "Ga", "Ga", "Ga", "As", "As", "As", "As", "As", "Ga", "Ga", "Ga", "Ga", "Ga", "P", "P", "P", "P", "P", "Ga", "Ga", "Ga", "Ga", "Ga", "Hf", "As", "As", "As", "As", "P", "Hf", "Hf", "As", "Hf", "Hf", "Hf", "Hf", "Hf", "Hf", "Hf", "Hf", "Hf", "Si", "Si", "Si", "Si", "Si", "Si", "Hf", "Hf", "Hf", "Hf", "Hf", "Hf", "Hf", "Hf", "Hf", "Hf", "Hf", "Hf", "Si", "Si", "Si", "Si", "Si", "Si"], "cartesian_positions_angstrom": [[-9.831, 7.511, -16.476], [0.665, 4.854, -16.41], [-4.587, 6.214, -16.222], [-8.851, 10.613, -15.108], [-1.547, 6.986, -15.053], [-7.711, 5.505, -15.085], [-2.343, 4.112, -15.003], [-6.782, 8.395, -15.149], [-0.209, 1.757, -14.906], [0.668, 5.869, -14.053], [-5.502, 5.194, -13.706], [-9.812, 7.537, -13.449], [1.621, 2.198, -12.972], [-5.397, 8.968, -12.957], [3.241, 3.982, -12.858], [-3.877, 6.94, -12.953], [-1.92, 5.339, -12.762], [-7.025, 7.14, -12.762], [-4.16, 3.668, -11.98], [-1.622, 2.259, -12.301], [0.229, 4.148, -11.948], [-8.476, 7.747, -10.897], [-11.12, 7.833, -10.826], [-2.95, 7.997, -10.633], [-4.031, 5.743, -10.016], [0.004, 5.856, -9.871], [0.074, 2.158, -9.856], [-7.872, 5.894, -9.443], [-7.871, 9.759, -9.639], [-1.983, 5.823, -8.435], [-1.939, 2.003, -8.41], [-5.791, 5.932, -8.254], [-5.961, 9.732, -8.146], [1.94, 2.055, -8.252], [-9.842, 7.88, -6.95], [-5.89, 3.885, -7.001], [-5.88, 7.812, -6.852], [1.965, 4.01, -6.948], [-1.979, 3.927, -6.986], [-7.861, 7.862, -5.61], [-3.93, 3.931, -5.61], [-3.93, 7.862, -5.61], [0.0, 0.0, -5.61], [0.0, 3.931, -5.61], [-7.861, 9.827, -4.171], [-3.93, 5.896, -4.171], [-7.861, 5.896, -4.171], [0.0, 1.965, -4.171], [0.0, 5.896, -4.171], [-9.826, 9.827, -2.731], [-5.896, 5.896, -2.731], [-5.896, 9.827, -2.731], [-1.965, 1.965, -2.731], [-1.965, 5.896, -2.731], [-9.826, 7.862, -1.39], [-5.896, 3.931, -1.39], [-5.896, 7.862, -1.39], [1.965, 3.931, -1.39], [-1.965, 3.931, -1.39], [-7.861, 7.862, -0.048], [-3.93, 3.931, -0.048], [-3.93, 7.862, -0.048], [0.0, 0.0, -0.048], [0.0, 3.931, -0.048], [-7.861, 9.827, 1.39], [-3.93, 5.896, 1.39], [-7.861, 5.896, 1.39], [0.0, 1.965, 1.39], [0.0, 5.896, 1.39], [-9.826, 9.827, 2.83], [-5.896, 5.896, 2.83], [-5.896, 9.827, 2.83], [-1.965, 1.965, 2.83], [-1.965, 5.896, 2.83], [-9.826, 7.862, 4.172], [-5.896, 3.931, 4.172], [-5.896, 7.862, 4.172], [1.965, 3.931, 4.172], [-1.965, 3.931, 4.172], [-7.861, 7.862, 5.513], [-3.93, 3.931, 5.513], [-3.93, 7.862, 5.513], [0.0, 0.0, 5.513], [0.0, 3.931, 5.513], [-7.881, 9.817, 6.936], [-3.98, 5.884, 6.957], [-7.842, 5.882, 6.952], [0.036, 1.982, 6.945], [-0.002, 5.903, 6.988], [-5.905, 9.807, 8.318], [-2.034, 5.897, 8.386], [-1.906, 1.97, 8.386], [-9.812, 9.814, 8.418], [-5.917, 5.849, 8.453], [2.178, 3.946, 9.746], [-9.89, 7.782, 9.675], [-5.915, 7.876, 9.721], [-1.951, 3.956, 9.746], [-2.052, 7.8, 9.839], [0.207, 4.604, 10.719], [-7.937, 7.76, 10.922], [-4.018, 7.787, 11.164], [0.122, 0.189, 11.348], [-4.091, 3.222, 11.215], [-2.05, 4.896, 12.254], [-8.279, 9.464, 12.666], [-4.562, 5.804, 12.688], [-7.968, 6.018, 12.695], [-1.714, 2.356, 12.962], [0.372, 4.098, 13.086], [-5.885, 8.19, 13.43], [0.908, 1.666, 13.575], [-1.142, 6.706, 14.093], [-6.504, 5.176, 14.947], [-8.765, 7.45, 15.007], [-1.247, 3.885, 15.17], [-7.851, 10.356, 15.1], [1.84, 4.826, 15.127], [-3.516, 6.222, 15.122], [-5.686, 8.269, 16.389], [0.919, 1.701, 16.497], [-4.279, 3.055, 16.57], [-2.371, 5.03, 17.354], [2.889, 3.669, 17.354], [-7.638, 6.284, 17.239], [-5.042, 5.639, 17.291], [0.274, 4.349, 17.363], [-10.241, 6.944, 17.318], [-3.041, 7.622, 18.084], [-1.698, 2.386, 18.136], [-8.271, 8.898, 18.11], [-6.105, 6.848, 19.532], [-0.821, 5.553, 19.607], [-11.322, 8.16, 19.614], [-3.914, 4.451, 19.564], [1.344, 3.127, 19.612], [-5.224, 9.666, 19.536], [-3.024, 7.605, 21.036], [-1.698, 2.374, 21.114], [-8.288, 8.916, 21.046], [-4.986, 5.633, 21.776], [0.254, 4.363, 21.859], [-10.244, 6.928, 21.837], [-7.63, 6.292, 21.759], [-2.39, 4.996, 21.842], [2.888, 3.666, 21.886]]}}, {"contact_face": "(100)", "contact_strains_percent": [5.9, 0.4], "area_angstrom2": 108.1, "formula": "As35Ga63Hf61P37Si24", "electron_barrier_eV": 0.9, "hole_barrier_eV": 0.91, "interface_energy_J_per_m2": 0.43, "rough_electron_barriers_at_the_semiconductors_upper_and_lower_faces_from_the_field_in_its_middle_eV": [0.81, 0.99], "k_mesh": [4, 2, 1], "largest_force_eV_per_angstrom": 0.1, "relaxation_settled": true, "thickest_mixed_layer_angstrom": 2.1, "contact_atoms": 85, "contact_atoms_over_3.6_angstrom_from_the_semiconductors": 57, "structure_from_the_learned_potential": {"lattice_angstrom": [[3.93, 7.861, 0.0], [-11.791, 3.931, 0.0], [2.223, 2.169, 41.911]], "species": ["Hf", "Hf", "Hf", "Hf", "Hf", "Hf", "Si", "Si", "Si", "Si", "Si", "Si", "Hf", "Hf", "Hf", "Hf", "Hf", "Hf", "P", "Hf", "Hf", "Hf", "Hf", "Hf", "Hf", "P", "P", "P", "P", "P", "P", "P", "Hf", "Ga", "Ga", "Ga", "Ga", "Ga", "Ga", "Ga", "As", "As", "As", "As", "As", "As", "As", "Ga", "Ga", "Ga", "Ga", "Ga", "Ga", "Ga", "P", "P", "P", "P", "P", "P", "P", "Ga", "Ga", "Ga", "Ga", "Ga", "Ga", "Ga", "As", "As", "As", "As", "As", "As", "As", "Ga", "Ga", "Ga", "Ga", "Ga", "Ga", "Ga", "P", "P", "P", "P", "P", "P", "P", "Ga", "Ga", "Ga", "Ga", "Ga", "Ga", "Ga", "As", "As", "As", "As", "As", "As", "As", "Ga", "Ga", "Ga", "Ga", "Ga", "Ga", "Ga", "P", "P", "P", "P", "P", "P", "P", "Ga", "Ga", "Ga", "Ga", "Ga", "Ga", "Ga", "As", "As", "As", "As", "As", "As", "As", "Ga", "Ga", "Ga", "Ga", "Ga", "Ga", "Ga", "P", "P", "P", "P", "P", "P", "P", "Ga", "Ga", "Ga", "Ga", "Ga", "Ga", "Ga", "As", "As", "As", "As", "As", "As", "As", "P", "Hf", "Hf", "Hf", "Hf", "Hf", "Hf", "Hf", "Hf", "Hf", "Hf", "Hf", "Hf", "Si", "Si", "Si", "Si", "Si", "Si", "Hf", "Hf", "Hf", "Hf", "Hf", "Hf", "Hf", "Hf", "Hf", "Hf", "Hf", "Hf", "Si", "Si", "Si", "Si", "Si", "Si", "Hf", "Hf", "Hf", "Hf", "Hf", "Hf", "Hf", "Hf", "Hf", "Hf", "Hf", "Hf", "Si", "Si", "Si", "Si", "Si", "Si", "Hf", "Hf", "Hf", "Hf", "Hf", "Hf"], "cartesian_positions_angstrom": [[-7.352, 6.21, -17.077], [-5.042, 9.017, -17.076], [-0.725, 0.979, -17.069], [-3.716, 2.584, -17.079], [-2.004, 7.672, -17.082], [1.486, 3.737, -17.03], [-0.232, 5.777, -16.117], [-2.853, 5.209, -16.089], [-5.582, 4.378, -16.055], [2.366, 6.208, -16.026], [-6.856, 10.762, -15.994], [-8.153, 3.672, -15.964], [-1.159, 3.385, -15.215], [-4.755, 6.855, -15.143], [0.78, 8.222, -15.133], [-7.755, 8.224, -15.013], [-10.056, 5.45, -14.947], [-2.36, 9.763, -14.905], [-0.78, 1.191, -14.329], [-5.282, 9.919, -13.912], [-7.113, 5.259, -13.883], [1.164, 4.82, -13.87], [-3.947, 3.942, -13.877], [-1.614, 6.638, -13.846], [-8.271, 10.802, -13.392], [-3.584, 8.115, -13.26], [-4.427, 1.466, -13.258], [-6.244, 7.544, -13.015], [-1.44, 4.275, -12.781], [0.958, 7.046, -12.703], [-9.843, 4.16, -12.57], [-6.149, 3.437, -12.48], [-2.216, 1.73, -12.211], [-8.607, 7.86, -11.952], [0.434, 4.032, -11.184], [-4.031, 3.888, -11.132], [-7.984, 3.932, -11.031], [0.005, 0.158, -10.981], [-3.125, 7.812, -10.988], [-0.591, 7.717, -10.914], [-7.883, 9.706, -9.988], [-7.952, 6.099, -9.949], [-3.935, 5.886, -9.747], [-3.844, 1.907, -9.687], [-3.924, 9.763, -9.721], [-0.013, 2.122, -9.676], [-0.004, 5.806, -9.569], [-5.988, 5.979, -8.416], [-5.969, 9.771, -8.385], [2.058, 5.894, -8.349], [-9.752, 5.906, -8.308], [-5.919, 2.008, -8.262], [-2.007, 5.818, -8.234], [-1.939, 1.954, -8.191], [-9.832, 3.902, -7.015], [1.986, 3.938, -6.961], [-5.9, 4.004, -7.0], [-5.918, 7.865, -6.973], [1.994, 7.822, -6.948], [-1.98, 3.904, -6.888], [-1.967, 7.857, -6.965], [-7.861, 3.931, -5.61], [-7.861, 7.862, -5.61], [-3.93, 3.931, -5.61], [-3.93, 7.862, -5.61], [0.0, 0.0, -5.61], [0.0, 3.931, -5.61], [0.0, 7.862, -5.61], [-7.861, 5.896, -4.171], [-7.861, 9.827, -4.171], [-3.93, 5.896, -4.171], [-3.93, 9.827, -4.171], [0.0, 1.965, -4.171], [0.0, 5.896, -4.171], [-3.93, 1.965, -4.171], [-9.826, 5.896, -2.731], [1.965, 5.896, -2.731], [-5.896, 5.896, -2.731], [-5.896, 9.827, -2.731], [-1.965, 1.965, -2.731], [-1.965, 5.896, -2.731], [-1.965, 9.827, -2.731], [-9.826, 3.931, -1.39], [1.965, 3.931, -1.39], [-5.896, 3.931, -1.39], [-5.896, 7.862, -1.39], [1.965, 7.862, -1.39], [-1.965, 3.931, -1.39], [-1.965, 7.862, -1.39], [-7.861, 3.931, -0.048], [-7.861, 7.862, -0.048], [-3.93, 3.931, -0.048], [-3.93, 7.862, -0.048], [0.0, 0.0, -0.048], [0.0, 3.931, -0.048], [0.0, 7.862, -0.048], [-7.861, 5.896, 1.39], [-7.861, 9.827, 1.39], [-3.93, 5.896, 1.39], [-3.93, 9.827, 1.39], [0.0, 1.965, 1.39], [0.0, 5.896, 1.39], [-3.93, 1.965, 1.39], [-9.826, 5.896, 2.83], [1.965, 5.896, 2.83], [-5.896, 5.896, 2.83], [-5.896, 9.827, 2.83], [-1.965, 1.965, 2.83], [-1.965, 5.896, 2.83], [-1.965, 9.827, 2.83], [-9.826, 3.931, 4.172], [1.965, 3.931, 4.172], [-5.896, 3.931, 4.172], [-5.896, 7.862, 4.172], [1.965, 7.862, 4.172], [-1.965, 3.931, 4.172], [-1.965, 7.862, 4.172], [-7.861, 3.931, 5.513], [-7.861, 7.862, 5.513], [-3.93, 3.931, 5.513], [-3.93, 7.862, 5.513], [0.0, 0.0, 5.513], [0.0, 3.931, 5.513], [0.0, 7.862, 5.513], [-7.89, 5.897, 6.952], [-7.89, 9.805, 6.975], [-3.902, 5.894, 6.953], [-3.93, 9.826, 6.947], [-0.041, 1.978, 6.958], [0.037, 5.882, 6.958], [-3.904, 1.985, 6.975], [-5.897, 5.9, 8.324], [-5.905, 9.748, 8.355], [-5.887, 2.047, 8.356], [-1.912, 5.862, 8.377], [-9.881, 5.935, 8.374], [1.955, 5.828, 8.463], [-1.959, 2.031, 8.463], [-9.864, 3.896, 9.614], [-1.931, 7.898, 9.62], [1.962, 7.859, 9.771], [-5.947, 7.78, 9.739], [-5.843, 4.017, 9.738], [1.884, 3.861, 9.875], [-1.884, 3.999, 9.875], [-7.898, 3.941, 10.881], [-3.897, 7.853, 10.89], [-0.041, 8.049, 11.0], [-7.822, 11.603, 10.994], [-3.893, 4.12, 11.193], [-7.898, 7.682, 11.194], [-0.003, 3.926, 11.495], [-3.936, 9.832, 12.197], [-3.477, 2.029, 12.62], [-8.323, 9.769, 12.632], [-3.382, 6.44, 12.943], [-8.442, 5.317, 12.953], [-11.322, 4.762, 13.175], [-0.49, 7.026, 13.18], [-5.92, 5.882, 13.264], [1.102, 5.139, 13.986], [-1.133, 2.708, 13.99], [-5.615, 10.603, 14.03], [-2.283, 9.029, 14.038], [-7.601, 7.694, 14.073], [-4.233, 4.077, 14.076], [-1.854, 5.762, 15.205], [-9.97, 6.014, 15.21], [3.348, 7.103, 15.214], [0.55, 8.611, 15.217], [-4.775, 7.277, 15.238], [-7.058, 4.492, 15.244], [-3.95, 9.814, 16.136], [-0.014, 3.926, 16.167], [-6.58, 9.164, 16.178], [-5.246, 2.608, 16.18], [-9.176, 8.498, 16.214], [-2.65, 3.284, 16.215], [-2.153, 7.927, 17.178], [-9.674, 3.843, 17.18], [-0.861, 1.395, 17.2], [0.828, 6.458, 17.202], [-7.408, 6.624, 17.233], [-4.422, 5.15, 17.236], [-5.068, 8.434, 18.399], [-3.761, 1.884, 18.419], [1.47, 3.187, 18.408], [-6.763, 3.338, 18.401], [-1.499, 4.668, 18.408], [-8.061, 9.897, 18.42], [-8.544, 5.22, 19.407], [-3.284, 6.554, 19.408], [1.955, 7.86, 19.4], [-11.151, 4.576, 19.434], [-5.916, 5.885, 19.456], [-0.668, 7.211, 19.435], [-5.446, 10.54, 20.42], [-4.123, 4.012, 20.424], [1.119, 5.319, 20.416], [-7.706, 7.763, 20.423], [-2.463, 9.088, 20.423], [-1.137, 2.544, 20.419], [3.439, 7.117, 21.636], [-7.056, 4.496, 21.648], [-1.792, 5.835, 21.641], [-10.026, 5.954, 21.644], [-4.789, 7.269, 21.644], [0.473, 8.62, 21.626], [-0.0, 3.945, 22.616], [-6.594, 9.137, 22.618], [-5.254, 2.623, 22.609], [-2.608, 3.307, 22.647], [-9.189, 8.498, 22.654], [-3.964, 9.809, 22.65], [-0.808, 1.409, 23.643], [-7.45, 6.579, 23.712], [-2.178, 7.956, 23.644], [0.841, 6.507, 23.625], [-9.674, 3.812, 23.662], [-4.436, 5.156, 23.671]]}, "structure_relaxed_in_r2scan": {"lattice_angstrom": [[3.93, 7.861, 0.0], [-11.791, 3.931, 0.0], [2.219, 2.164, 41.881]], "species": ["Hf", "Hf", "Hf", "Hf", "Hf", "Hf", "Si", "Si", "Si", "Si", "Si", "Si", "Hf", "Hf", "Hf", "Hf", "Hf", "Hf", "P", "Hf", "Hf", "Hf", "Hf", "Hf", "Hf", "P", "P", "P", "P", "P", "P", "P", "Hf", "Ga", "Ga", "Ga", "Ga", "Ga", "Ga", "Ga", "As", "As", "As", "As", "As", "As", "As", "Ga", "Ga", "Ga", "Ga", "Ga", "Ga", "Ga", "P", "P", "P", "P", "P", "P", "P", "Ga", "Ga", "Ga", "Ga", "Ga", "Ga", "Ga", "As", "As", "As", "As", "As", "As", "As", "Ga", "Ga", "Ga", "Ga", "Ga", "Ga", "Ga", "P", "P", "P", "P", "P", "P", "P", "Ga", "Ga", "Ga", "Ga", "Ga", "Ga", "Ga", "As", "As", "As", "As", "As", "As", "As", "Ga", "Ga", "Ga", "Ga", "Ga", "Ga", "Ga", "P", "P", "P", "P", "P", "P", "P", "Ga", "Ga", "Ga", "Ga", "Ga", "Ga", "Ga", "As", "As", "As", "As", "As", "As", "As", "Ga", "Ga", "Ga", "Ga", "Ga", "Ga", "Ga", "P", "P", "P", "P", "P", "P", "P", "Ga", "Ga", "Ga", "Ga", "Ga", "Ga", "Ga", "As", "As", "As", "As", "As", "As", "As", "P", "Hf", "Hf", "Hf", "Hf", "Hf", "Hf", "Hf", "Hf", "Hf", "Hf", "Hf", "Hf", "Si", "Si", "Si", "Si", "Si", "Si", "Hf", "Hf", "Hf", "Hf", "Hf", "Hf", "Hf", "Hf", "Hf", "Hf", "Hf", "Hf", "Si", "Si", "Si", "Si", "Si", "Si", "Hf", "Hf", "Hf", "Hf", "Hf", "Hf", "Hf", "Hf", "Hf", "Hf", "Hf", "Hf", "Si", "Si", "Si", "Si", "Si", "Si", "Hf", "Hf", "Hf", "Hf", "Hf", "Hf"], "cartesian_positions_angstrom": [[-7.339, 6.225, -17.048], [-5.053, 9.004, -17.069], [-0.72, 1.003, -17.066], [-3.718, 2.56, -17.054], [-2.004, 7.695, -17.048], [1.476, 3.73, -17.016], [-0.246, 5.785, -16.112], [-2.83, 5.213, -16.078], [-5.574, 4.362, -16.051], [2.369, 6.184, -16.034], [-6.826, 10.776, -15.997], [-8.158, 3.664, -15.972], [-1.145, 3.398, -15.21], [-4.76, 6.847, -15.157], [0.801, 8.208, -15.119], [-7.667, 8.254, -14.995], [-10.048, 5.436, -14.946], [-2.4, 9.778, -14.886], [-0.757, 1.212, -14.362], [-5.289, 9.913, -13.88], [-7.094, 5.229, -13.885], [1.167, 4.852, -13.874], [-3.922, 3.933, -13.887], [-1.597, 6.665, -13.792], [-8.242, 10.826, -13.461], [-3.612, 8.084, -13.24], [-4.441, 1.392, -13.239], [-6.194, 7.485, -12.986], [-1.417, 4.281, -12.759], [1.012, 7.01, -12.656], [-9.815, 4.204, -12.582], [-6.157, 3.385, -12.474], [-2.202, 1.75, -12.253], [-8.558, 7.902, -11.994], [0.43, 4.055, -11.186], [-4.035, 3.835, -11.142], [-7.989, 3.94, -11.035], [0.01, 0.14, -11.007], [-3.137, 7.808, -10.976], [-0.592, 7.767, -10.942], [-7.883, 9.714, -9.963], [-7.942, 6.106, -9.942], [-3.951, 5.847, -9.763], [-3.9, 1.912, -9.645], [-3.931, 9.77, -9.706], [-0.01, 2.113, -9.694], [-0.01, 5.831, -9.566], [-5.989, 5.976, -8.406], [-5.975, 9.768, -8.369], [2.051, 5.905, -8.334], [-9.752, 5.911, -8.308], [-5.943, 2.016, -8.222], [-2.017, 5.812, -8.241], [-1.94, 1.955, -8.212], [-9.833, 3.909, -7.001], [1.982, 3.943, -6.95], [-5.904, 4.009, -6.97], [-5.914, 7.86, -6.959], [1.991, 7.836, -6.938], [-1.979, 3.901, -6.889], [-1.975, 7.849, -6.953], [-7.861, 3.931, -5.61], [-7.861, 7.862, -5.61], [-3.93, 3.931, -5.61], [-3.93, 7.862, -5.61], [0.0, 0.0, -5.61], [0.0, 3.931, -5.61], [0.0, 7.862, -5.61], [-7.861, 5.896, -4.171], [-7.861, 9.827, -4.171], [-3.93, 5.896, -4.171], [-3.93, 9.827, -4.171], [0.0, 1.965, -4.171], [0.0, 5.896, -4.171], [-3.93, 1.965, -4.171], [-9.826, 5.896, -2.731], [1.965, 5.896, -2.731], [-5.896, 5.896, -2.731], [-5.896, 9.827, -2.731], [-1.965, 1.965, -2.731], [-1.965, 5.896, -2.731], [-1.965, 9.827, -2.731], [-9.826, 3.931, -1.39], [1.965, 3.931, -1.39], [-5.896, 3.931, -1.39], [-5.896, 7.862, -1.39], [1.965, 7.862, -1.39], [-1.965, 3.931, -1.39], [-1.965, 7.862, -1.39], [-7.861, 3.931, -0.048], [-7.861, 7.862, -0.048], [-3.93, 3.931, -0.048], [-3.93, 7.862, -0.048], [0.0, 0.0, -0.048], [0.0, 3.931, -0.048], [0.0, 7.862, -0.048], [-7.861, 5.896, 1.39], [-7.861, 9.827, 1.39], [-3.93, 5.896, 1.39], [-3.93, 9.827, 1.39], [0.0, 1.965, 1.39], [0.0, 5.896, 1.39], [-3.93, 1.965, 1.39], [-9.826, 5.896, 2.83], [1.965, 5.896, 2.83], [-5.896, 5.896, 2.83], [-5.896, 9.827, 2.83], [-1.965, 1.965, 2.83], [-1.965, 5.896, 2.83], [-1.965, 9.827, 2.83], [-9.826, 3.931, 4.172], [1.965, 3.931, 4.172], [-5.896, 3.931, 4.172], [-5.896, 7.862, 4.172], [1.965, 7.862, 4.172], [-1.965, 3.931, 4.172], [-1.965, 7.862, 4.172], [-7.861, 3.931, 5.513], [-7.861, 7.862, 5.513], [-3.93, 3.931, 5.513], [-3.93, 7.862, 5.513], [0.0, 0.0, 5.513], [0.0, 3.931, 5.513], [0.0, 7.862, 5.513], [-7.892, 5.894, 6.942], [-7.887, 9.807, 6.967], [-3.902, 5.897, 6.943], [-3.932, 9.827, 6.945], [-0.042, 1.978, 6.955], [0.038, 5.883, 6.955], [-3.908, 1.984, 6.968], [-5.898, 5.895, 8.32], [-5.904, 9.751, 8.364], [-5.891, 2.04, 8.365], [-1.917, 5.857, 8.378], [-9.878, 5.933, 8.377], [1.962, 5.816, 8.466], [-1.967, 2.042, 8.467], [-9.866, 3.903, 9.608], [-1.933, 7.887, 9.608], [1.961, 7.859, 9.748], [-5.942, 7.773, 9.731], [-5.856, 4.018, 9.732], [1.907, 3.852, 9.876], [-1.912, 4.005, 9.877], [-7.91, 3.965, 10.912], [-3.89, 7.822, 10.912], [-0.034, 8.041, 11.001], [-7.836, 11.602, 11.001], [-3.927, 4.13, 11.206], [-7.87, 7.658, 11.205], [-0.002, 3.931, 11.496], [-3.94, 9.824, 12.171], [-3.403, 2.019, 12.631], [-8.41, 9.763, 12.633], [-3.352, 6.414, 12.949], [-8.465, 5.36, 12.954], [-11.306, 4.728, 13.197], [-0.514, 7.056, 13.196], [-5.909, 5.888, 13.229], [1.092, 5.16, 14.02], [-1.121, 2.692, 14.022], [-5.598, 10.563, 14.048], [-2.288, 9.081, 14.047], [-7.608, 7.712, 14.06], [-4.214, 4.065, 14.062], [-1.861, 5.756, 15.196], [-9.957, 6.022, 15.197], [3.35, 7.103, 15.21], [0.556, 8.607, 15.209], [-4.79, 7.255, 15.212], [-7.03, 4.521, 15.216], [-3.946, 9.819, 16.136], [-0.013, 3.925, 16.184], [-6.601, 9.15, 16.188], [-5.219, 2.627, 16.19], [-9.164, 8.505, 16.208], [-2.657, 3.275, 16.208], [-2.161, 7.932, 17.179], [-9.664, 3.845, 17.178], [-0.861, 1.38, 17.191], [0.831, 6.471, 17.193], [-7.425, 6.609, 17.218], [-4.398, 5.167, 17.221], [-5.062, 8.441, 18.388], [-3.747, 1.899, 18.413], [1.487, 3.191, 18.4], [-6.763, 3.329, 18.389], [-1.515, 4.66, 18.401], [-8.072, 9.883, 18.412], [-8.539, 5.216, 19.405], [-3.284, 6.56, 19.409], [1.954, 7.862, 19.403], [-11.151, 4.572, 19.413], [-5.918, 5.881, 19.428], [-0.67, 7.214, 19.416], [-5.457, 10.528, 20.411], [-4.127, 3.999, 20.419], [1.116, 5.304, 20.4], [-7.698, 7.779, 20.411], [-2.452, 9.099, 20.417], [-1.133, 2.559, 20.404], [3.444, 7.131, 21.624], [-7.046, 4.504, 21.633], [-1.783, 5.847, 21.629], [-10.036, 5.942, 21.628], [-4.801, 7.254, 21.629], [0.463, 8.598, 21.62], [-0.002, 3.945, 22.61], [-6.598, 9.139, 22.617], [-5.247, 2.619, 22.608], [-2.613, 3.3, 22.634], [-9.186, 8.494, 22.634], [-3.967, 9.798, 22.633], [-0.816, 1.42, 23.632], [-7.436, 6.577, 23.682], [-2.19, 7.947, 23.634], [0.841, 6.497, 23.61], [-9.646, 3.825, 23.633], [-4.434, 5.151, 23.646]]}}], "notes_on_the_results": {"notes": ["in cells 1 and 2 the two interfaces together are rich in the semiconductor's anions, as the search could choose among a face's endings and add atoms; a real contact with fewer to draw on could have another barrier", "in all of its cells the two crystals have mixed, so the interface isn't abrupt: the barrier there is that of the mixed layer found, and not of the contact's own crystal and face, and the interface energy includes the heat of that reaction, as far as this thin cell and short search let it go", "the search could add or remove atoms at the chemical potentials given, as if from a reservoir, and the interface energy includes what that gained; had the two crystals been their only source, with pure elements left over or the alloy's proportions shifted, the same cells would give 1.39 J/m², or less if those elements reacted in turn", "along (001) this ordered alloy is a stack of pure planes, and the search tried only three of each face's four endings, so which parent compound's layer meets the contact, and a surplus of up to a plane, may come from that limit or from only a slight preference"]}, "run_times": ["structure search with the learned potential PET-MAD, 3 runs (146 to 220 atoms): 617 to 937 s each on 16 vCPUs (AMD EPYC).", "r²SCAN relaxation in our DFT code (146 atoms): 802 s on 16 vCPUs (AMD EPYC).", "r²SCAN single point in our DFT code (146 atoms): 2,448 s on 16 vCPUs (AMD EPYC).", "r²SCAN relaxation in our DFT code (220 atoms): 313 s on 60 vCPUs (Intel Xeon).", "r²SCAN single point in our DFT code (220 atoms): 226 s on 60 vCPUs (AMD EPYC)."]}